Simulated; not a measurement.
{"formula": "CaZnOSe", "space_group": "Pnma", "property": "relaxed structure and formation energy", "method": {"name": "r²SCAN", "program": "dft", "known_error": "On compounds other than oxides and halides in our tests, it missed measured formation enthalpies by 0.06 eV per atom and volumes by 1.6% on average. Its competing phases and elements may have used any of our builds. Put on one zero, their energies agreed within 0.13 meV per atom in nine of ten, but about one magnetic run in fifty ended in another state."}, "notes": ["A learned potential took the relaxation's first steps, and DFT finished it. No distortion of lower symmetry was looked for, except any that an order of spins or orbitals brings, so the crystal may be unstable against one.", "The hull is built from a list of measured and predicted phases of these elements, in the same method. Most of those were relaxed by a learned potential and then loosely by DFT, which in a few left the potential's cell as it was.", "Our list of phases has no other structure of this formula, so none was compared.", "The gap in r²SCAN is typically 20 to 30% too narrow, by our tests."], "values": {"formation_energy_eV_per_atom": -1.999, "energy_above_hull_meV_per_atom": 36, "cohesive_energy_eV_per_atom": 4.23, "band_gap_eV": 2.66, "gap_is_direct": true, "least_direct_gap_eV": 2.66, "density_g_per_cm3": 4.38, "volume_Å3_per_atom": 19.0, "magnetic_order": "none", "dimensions_of_bonding": 3, "is_polar": false, "nearest_neighbours_Å": {"Zn–O": 1.92, "Ca–O": 2.28, "Zn–Se": 2.49}, "neighbours": {"Ca": "2 O at 2.28 Å (116° apart) and 4 Se (1 at 2.93, 1 at 2.96 and 2 at 3.11 Å) [CaO₂Se₄ octahedron, angles 77 to 116°]", "Zn": "2 O at 1.92 and 1.97 Å (123° apart) and 2 Se at 2.49 Å [ZnO₂Se₂ tetrahedron, angles 102 to 123°]", "O": "2 Zn at 1.92 and 1.97 Å (117° apart) and 2 Ca at 2.28 Å", "Se": "2 Zn at 2.49 Å (102° apart) and 4 Ca (1 at 2.93, 1 at 2.96 and 2 at 3.11 Å)"}, "shortest_distances_of_other_pairs_Å": {"Ca–Zn": 3.26, "Zn–Zn": 3.33, "Ca–Ca": 3.87}, "lowest_mixture_of_other_formulas": [{"formula": "CaO", "space_group": "Fm-3m", "share_of_atoms": 0.5, "formation_energy_eV_per_atom": -3.219, "structure_is_from": "the Materials Project"}, {"formula": "ZnSe", "space_group": "F-43m", "share_of_atoms": 0.5, "formation_energy_eV_per_atom": -0.851, "structure_is_from": "the Materials Project"}], "energy_above_that_mixture_meV_per_atom": 36}, "structure": {"cell": {"a": 5.887, "b": 3.872, "c": 13.339}, "sites": [["Ca", "4c", 0.2426, 0.25, 0.0961], ["Zn", "4c", 0.1456, 0.25, 0.8081], ["O", "4c", 0.3106, 0.25, 0.6839], ["Se", "4c", 0.2397, 0.25, 0.4141]], "relaxed_in": "r²SCAN", "before_relaxation": {"source": "a calculated one from the Open Quantum Materials Database", "space_group": "Pnma", "cell": {"a": 5.908, "b": 3.881, "c": 13.431}, "sites": [["Ca", "4c", 0.2453, 0.25, 0.096], ["Zn", "4c", 0.1453, 0.25, 0.8096], ["O", "4c", 0.3058, 0.25, 0.683], ["Se", "4c", 0.2412, 0.25, 0.4159]]}}, "notes_on_the_results": {"notes": ["Through its 2 O and 4 Se, Ca shares edges with 6 Ca and 3 Zn, and corners with 2 Ca (Ca–Se–Ca 175°) and 6 Zn. Through its 2 O and 2 Se, Zn shares edges with 3 Ca, and corners with 6 Ca and 4 Zn (Zn–O/Se–Zn 102 to 117°).", "The formation energy is relative to fcc Ca, hcp Zn, O₂ molecules and trigonal Se.", "No moments survive from a start with parallel spins.", "The band gap is direct, at Γ."]}, "run_times": {"relaxation_and_ground_state": ["The learned potential PET-MAD, first guess at the structure, which DFT may not use (16 atoms): 11 s on 4 vCPUs (AMD EPYC).", "r²SCAN single point, 2 runs (16 atoms): 12 s (30 k-points, spin-polarised) and 13 s (140 k-points) on 4 vCPUs (AMD EPYC).", "r²SCAN relaxation (16 atoms, 30 k-points, 5 steps): 10 s on 4 vCPUs (AMD EPYC).", "r²SCAN single point with band energies (16 atoms, 30 k-points, bands at 104 k-points): 10 s on 16 vCPUs (AMD EPYC).", "r²SCAN single point with band energies (16 atoms, 30 k-points, bands at 7 k-points): 18 s on 4 vCPUs (Intel Xeon).", "Together these used 6.9 vCPU-minutes."]}}